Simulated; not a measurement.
{"what": "Modifying a surface, as before an etch: added HF, on hydroxylated MgO(111), with 13.1 bridging OH per nm²", "coverage": "4 HF molecules in the cell, which is 4.4 per nm², or 1/3 for each (1×1) cell of the unreconstructed face", "series": "The coverage changes, through 1, 2, 4, 6 and 8 in the cell.", "method": "Plane-wave PAW DFT in our DFT code, with a smooth cutoff centred on 570 eV, a Γ-centred 2×2 mesh, a dipole correction, and Gaussian smearing of 0.02 eV, extrapolated to zero. Slabs and gases were relaxed in r²SCAN+rVV10. RPBE, rev-vdW-DF2 and HSE06 are single points on the r²SCAN+rVV10 structures and lattice, and of those only rev-vdW-DF2 has dispersion. The cell keeps the untreated lattice, so a modified layer can be strained. Energies have no zero-point, thermal or spin–orbit terms, and none is a barrier. Each slab's energy had a search for lower electronic states, spin-polarised ones included (a lighter one in HSE06). Each gas is the lowest of a few shapes, in each functional's own lowest spin, which needn't be the measured ground state.", "starting_surface": "Mg₃₆H₂₄O₄₈, over 91.5 Å². The slab was cut from the bulk crystal, with 3 layers of Mg, of which the lowest is held. Both its outer planes are of OH.", "search": "Basin hopping with short anneals, on the learned potentials PET-MAD-XS and PET-MAD-S (1.6), which have no spin, tried 9,059 structures, with the added atoms on the surface, in its bonds and beneath it. From the lowest, 200 more were tried on another learned potential. The lowest structures with other added elements were also tried here, first on a learned potential. The surface's own atoms could move, but none was added or lost. A structure didn't count if a molecule had come off (but for a hydride that hydrogen bonds hold), if two like added atoms had bonded, if one lay among the held atoms, or if it stood over 6 Å above the starting top. DFT calculated 20 of them and relaxed 17, with PET-MAD-S choosing the optimiser's steps. The lowest in this cell needn't be the real surface's form, nor one that it can reach.", "known_errors": "This surface's values haven't been checked against measurements. On elemental metals, r²SCAN+rVV10 overbound 14 measured adatoms by a mean 12% of their bonds (0.41 eV), and RPBE erred by 5%. Against nine measured enthalpies of reactions among main-group gases, the bare electronic energies were off by a mean 2% (0.16 eV) in r²SCAN+rVV10, 8% in RPBE, 5% in rev-vdW-DF2 and 2% in HSE06. Against four of tungsten's fluorides, which also lack spin–orbit coupling, r²SCAN+rVV10 overbound by a mean 7% (0.9 eV). Removal energies haven't been checked against measurements, and aren't etch rates. They can jump by several eV between coverages, with how well the hole heals. Of about 1,600 whose remaining atoms another calculation also reached, a fifth were over 10% lower with the rest in its lowest known form. RPBE's removal energies can be far below the others'. In one test each on Si, TiN and HfO₂, relaxing the slabs in RPBE at its own volume raised them by 1, 5 and 19% (up to 0.65 eV), which closed under a fifth of that difference. A second search, twice as hard and from another seed, ended over 0.05 eV a cell above or below the first in 3 of 78 plain overlayers, and in 33 of 76 rebuilt layers. Those 33 differed by a median 3% of the mean reaction energy (0.04 eV), and four by over 10%. On the same structures and one k-point, VASP differed from our DFT code by a mean 0.7% in both 173 reaction energies (0.01 eV) and 100 removal energies (0.03 eV). Lower structures can still have been missed. A rebuilt layer's shift of levels depends on the structure that its search ended in, which all the methods share. In 76 such layers a second search moved it by a mean 22% (0.24 eV) in r²SCAN+rVV10, and by up to 2 eV, with a change of sign. It moved 78 plain overlayers' shifts by a mean 4%, and seven of those by 0.05 to 0.5 eV.", "lowest_structure_in_r²SCAN+rVV10": "Back bonds broken in the cell: 12 (12 of them to the starting surface's bridging OH, NHₓ or F). Added atoms that lie beneath a neighbour, other than H on N, O or a halogen: 0. Still whole: 0 of the 4 HF. Formed, and still on the surface: 4 H₂O.", "reaction_energies_eV (negative is downhill)": [{"reaction": "HF(g) → HF(surface, split or whole)", "mean_from_the_starting_surface": {"r²SCAN+rVV10": -1.56, "RPBE": -1.28, "rev-vdW-DF2": -1.48, "HSE06": -1.41}, "methods_on_its_sign": "they agree", "mean_from_2_to_4_in_the_cell": {"r²SCAN+rVV10": -1.58, "RPBE": -1.28, "rev-vdW-DF2": -1.51, "HSE06": -1.42}}], "taking_off_an_atom": {"about": "The energy to take one atom of the surface into the gas, alone or with ligands from within 5 Å. PET-MAD-S ranked up to 12 unlike atoms that have enough within that reach, mostly with only their own and the nearest others, and DFT relaxed what the easiest of those left behind. That had no further search, so each value is an upper bound on its reaction's energy in this cell. A lone atom was taken from a modified site. Bonds and moves are net changes, since a like atom can drop into the hole. Only these products were tried.", "from_this_surface": [{"leaves_as": "MgF₂(g)", "its_unpaired_electrons_in_r²SCAN+rVV10": 0, "energy_eV": {"r²SCAN+rVV10": 7.94, "RPBE": 5.55, "rev-vdW-DF2": 6.98, "HSE06": 7.0}, "methods_on_the_sign": "they agree", "bonds_cut": {"Mg–O": 5, "Mg–F": 5}, "its_ligands": "It had 1 of its 2 ligands, and took 1 from other atoms.", "atoms_tried": 2, "largest_move_of_the_rest_Å": 3.34}, {"leaves_as": "H₂O(g)", "its_unpaired_electrons_in_r²SCAN+rVV10": 0, "energy_eV": {"r²SCAN+rVV10": 0.87, "RPBE": 0.43, "rev-vdW-DF2": 0.81, "HSE06": 0.67}, "methods_on_the_sign": "they agree", "its_ligands": "It had 2 of its 2 ligands already.", "atoms_tried": 3, "largest_move_of_the_rest_Å": 1.1}]}, "the_modified_layer": {"about": "All in r²SCAN+rVV10, as means over each group. For the surface's own atoms, two numbers are the values before and after the modification. Bonds are judged by distance. A back bond joins two of the starting surface's atoms, other than H and terminal groups, and counts as broken once it's 25% longer or another atom has gone into it. ICOHP (more negative for a stronger covalent bond, and not a bond energy) and the bond order ICOBI come from our DFT code's own, still provisional projection, and compare only between bonds of the same elements. Bader's charges are left out where their basins are in doubt. Löwdin's depend on the projection, and show only trends. An H on an anion can lie near enough to Mg to count as bonded to it, here and in the removals, which is only a contact.", "added_atoms": [{"atoms": "4 F, bonded to 3 Mg", "height_over_those_Å": 1.05, "Bader_charge_e": -0.92, "Löwdin_charge_e": -0.76, "F–Mg": {"length_Å": 2.011, "ICOHP_eV": -1.22, "ICOBI": 0.1}}, {"atoms": "4 H, bonded to 1 O", "height_over_those_Å": 0.16, "Bader_charge_e": 0.63, "Löwdin_charge_e": 0.41, "H–O": {"length_Å": 0.975, "ICOHP_eV": -9.34, "ICOBI": 0.75}}], "lowest_and_highest_added_atom_over_the_starting_top_Å": [-0.97, 1.68], "mean_distance_to_the_nearest_like_added_atom_Å": {"H": 2.63, "F": 5.1}, "the_surface's_atoms": [{"atoms": "12 Mg, bonded to 1 F of the added atoms", "rise_Å": 0.0, "Bader_charge_e": [1.75, 1.75], "change_of_Löwdin_charge_e": 0.01, "back_bonds_an_atom": {"before": 6.0, "kept": 5.0, "broken": 1.0}, "kept_back_bonds": {"to": "O", "length_Å": [2.067, 2.063], "ICOHP_eV": [-1.42, -1.43], "ICOBI": [0.136, 0.14]}}, {"atoms": "4 lifted O, bonded to 1 H of the added atoms", "rise_Å": 2.47, "Bader_charge_e": [-1.43, -1.23], "change_of_Löwdin_charge_e": 0.36, "back_bonds_an_atom": {"before": 3.0, "kept": 0.0, "broken": 3.0}}], "broken_back_bonds_in_the_cell": 12, "held_by_hydrogen_bonds_alone": {"H₂O": 4}}, "levels_eV": {"about": "The edges are the highest filled and lowest empty levels on the mesh, from the vacuum over the top face. The whole slab's are often states of its untreated back, so the upper half's take only levels with a third or more of their weight above about the starting slab's middle, and can jump by 1 eV or more as a level crosses that share. They are a thin slab's, which may be surface states, and aren't the bulk's ionisation energy or electron affinity.", "edges": {"r²SCAN+rVV10": {"before": {"whole_slab": [-3.83, -0.58], "upper_half": [-3.83, -0.58]}, "after": {"whole_slab": [-6.32, -3.03], "upper_half": [-6.32, -1.46]}}, "HSE06": {"before": {"whole_slab": [-4.51, -0.66], "upper_half": [-4.51, -0.66]}, "after": {"whole_slab": [-7.09, -3.2], "upper_half": [-7.09, -1.45]}}}, "rise_of_the_vacuum_level_over_the_held_atoms'_potential": {"r²SCAN+rVV10": 2.48, "RPBE": 2.38, "rev-vdW-DF2": 2.4, "HSE06": 2.56}}, "other_structures": {"others_that_r²SCAN+rVV10_relaxed_to_within_0.01_to_0.2_eV_a_cell": 3, "some_with_other_sites_or_bonds (which needn't be the next lowest)": [{"r²SCAN+rVV10_energy_above_this_one_eV_a_cell": 2.87, "added_atoms": "3 F bonded to 1 H; 3 H bonded to 1 F; 1 F held by hydrogen bonds alone; 1 H bonded to 1 O. Broken bonds of the surface's own: 0."}]}, "structure": {"about": "Relaxed in r²SCAN+rVV10, in Cartesian Å, and without its 60 deepest atoms.", "cell": [[10.276, 0.0, 0.0], [-5.138, 8.899, 0.0], [0.0, 0.0, 28.0]], "added": ["H 4.99 8.44 12.57", "H 2.42 7.89 12.57", "H -2.72 7.88 12.57", "H -0.15 8.43 12.57", "F 0.85 1.46 9.92", "F -1.72 5.95 9.92", "F 5.99 1.46 9.92", "F 3.42 5.95 9.92"], "others": ["O 3.32 7.57 12.42", "O -1.81 7.56 12.41", "O 0.75 8.76 12.41", "O -4.38 8.76 12.41", "H 3.25 6.89 11.72", "H -1.89 6.89 11.71", "H 5.82 0.53 11.71", "H 0.69 0.53 11.71", "H 0.84 4.48 10.89", "H 3.41 2.93 10.89", "H 5.98 4.48 10.89", "H 8.55 2.94 10.89", "H 3.41 8.75 10.86", "H -4.30 7.56 10.86", "H -1.73 8.75 10.86", "H 0.84 7.56 10.86", "O 0.85 4.44 9.94", "O 3.42 2.97 9.94", "O 5.99 4.44 9.94", "O 8.56 2.97 9.94", "O 5.99 7.41 9.91", "O 0.86 7.41 9.91", "O 8.56 0.00 9.91", "O 3.43 0.00 9.91", "Mg 1.71 2.96 8.89", "Mg 6.85 2.96 8.89", "Mg 4.28 4.45 8.89", "Mg -0.86 4.45 8.89", "Mg 1.71 5.93 8.88", "Mg 6.84 5.93 8.88", "Mg 4.27 1.48 8.88", "Mg 9.41 1.48 8.88", "Mg 4.29 7.42 8.86", "Mg -0.85 7.42 8.86", "Mg 1.72 8.89 8.86", "Mg -3.42 8.88 8.86", "O 0.00 2.96 7.67", "O 5.14 2.96 7.67", "O 7.71 4.45 7.67", "O 2.57 4.45 7.67", "O 2.56 1.48 7.66", "O 5.13 5.93 7.66", "O -0.01 5.93 7.66", "O 7.70 1.48 7.66", "O 0.00 0.01 7.65", "O -2.57 7.40 7.65", "O 2.57 7.40 7.65", "O 5.14 0.01 7.65"]}, "second_code": {"method": "r²SCAN+rVV10 single points on the same structures, in our DFT code and in VASP (600 eV), in eV. Both use one k-point, so they compare the codes and aren't converged values.", "HF(g) → HF(surface, split or whole)": {"our DFT code": -1.56, "VASP": -1.57}, "taking off MgF₂(g)": {"our DFT code": 7.94, "VASP": 8.05}}, "run_times": ["r²SCAN+rVV10 relaxation of the starting surface in our DFT code, with other functionals' single points (108 atoms): 1,101 s on 16 vCPUs (Intel Xeon).", "r²SCAN+rVV10 relaxations of a gas in our DFT code, with other functionals' single points, 3 runs (2 to 3 atoms): 746 to 1,851 s each on 8 vCPUs (AMD EPYC, Intel Xeon).", "relaxations with the treatment undone, on the learned potential PET-MAD-S (1.6): 78 s on 16 vCPUs (Intel Xeon).", "HSE06 single points in our DFT code, from r²SCAN+rVV10's states (108 atoms): 706 s on 32 vCPUs (AMD EPYC 9755).", "basin hopping on the learned potentials PET-MAD-XS and PET-MAD-S (1.6), 2 runs (116 atoms): 1,716 to 2,321 s each on 16 vCPUs (AMD EPYC, Intel Xeon).", "relaxations with a learned potential, and not DFT, 2 runs (116 atoms): 4 to 39 s each on one shared H100.", "r²SCAN+rVV10 relaxations of a coverage's candidates in our DFT code, with other functionals' single points (116 atoms): 2,230 s on 16 vCPUs (AMD EPYC).", "r²SCAN+rVV10 relaxations of the surfaces that products leave behind, in our DFT code, with other functionals' single points (113 atoms): 1,326 s on 16 vCPUs (Intel Xeon).", "HSE06 single points in our DFT code, from r²SCAN+rVV10's states (116 atoms): 63 s on one H100.", "single point with r²SCAN+rVV10 in our DFT code, 3 runs (108 to 116 atoms): 27 to 47 s each on 16 vCPUs (AMD EPYC, Intel Xeon)."]}